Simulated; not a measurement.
{"formula": "BaAu3As3", "space_group": "Pm-3n", "property": "orbital make-up of the electronic states", "method": {"name": "r²SCAN+rVV10, with Löwdin's projections of the states", "program": "our DFT code", "known_error": "In our tests on 61 crystals, our DFT code and VASP agreed within 0.05 eV on a centre and 1 point on a share nine times in ten, but another choice of orbitals often changes a share by 10 to 60% of itself, and typically moves a centre by 0.1 eV, or by 0.3 for an early metal's d and 0.7 for a metal's p."}, "notes": ["Our DFT code projects the states on free atoms' orbitals, made orthogonal by Löwdin's method, and our own script averages over energy, so counts and shares are approximate.", "A shell's centre is the mean energy of the middle 80% of its filled states, over all its element's atoms, and its marks are the means around their 10% and 90% points. Its count includes its share of the bonds, so a formally empty shell has one too.", "Energies are from the Fermi level, and states are counted down to −12 eV, or −17 for Ba 5p, As 4s and As 4p. A shell may have gaps between its marks, so its centre is a mean and needn't be a level. Weight in a distant band can pull a mark far out, and the centre too.", "Densities of states are of both spins, and are converged to about 5%, except beside narrow peaks and in dips. Those at the Fermi level are averaged over about 0.1 eV, so beside a steep edge they take in its tail.", "The rest of the states lies in shells that aren't named, such as most elements' outer s, or in no orbital, as between the atoms. Most metals' empty p shells aren't projected on, so their neighbours' counts and shares take in part of that weight.", "The empty d shell of Ba is projected on for the shares, and not for the counts.", "The d shell of Ba is wide enough to take in part of the neighbours' states, so its weight at the Fermi level can be too high.", "These states are calculated without spin–orbit coupling, which would split Au 5d and Ba 5p."], "values": {"filled_shells": {"Ba 5p": {"electrons_per_atom": 6.0, "centre_eV": -14.28, "lower_mark_eV": -14.3, "upper_mark_eV": -14.2}, "Au 5d": {"electrons_per_atom": 9.5, "centre_eV": -5.07, "lower_mark_eV": -6.3, "upper_mark_eV": -3.1}, "As 4s": {"electrons_per_atom": 1.8, "centre_eV": -11.14, "lower_mark_eV": -12.5, "upper_mark_eV": -3.1}, "As 4p": {"electrons_per_atom": 3.9, "centre_eV": -3.5, "lower_mark_eV": -6.6, "upper_mark_eV": -0.6}}, "states_at_the_fermi_level_per_eV_per_atom": 0.31, "mean_states_per_eV_per_atom_in_ranges_from_the_fermi_level": {"−1.5 to 0 eV": 0.52, "−0.3 to 0 eV": 0.44, "0 to 0.3 eV": 0.23, "0 to 1.5 eV": 0.31}, "shares_at_the_fermi_level_percent": {"As 4p": 63, "Au 5d": 19, "Ba 5d": 6, "As 4s": 3, "the rest": 9}, "states_at_the_fermi_level_per_eV_per_atom_of_its_element": {"Ba 5d": 0.13, "Au 5d": 0.14, "As 4s": 0.023, "As 4p": 0.47}}, "structure": {"cell": {"a": 7.082}, "sites": [["Ba", "2a", 0, 0, 0], ["Au", "6c", 0.25, 0, 0.5], ["As", "6d", 0.25, 0.5, 0]], "relaxed_in": "r²SCAN+rVV10", "starting_structure": "a calculated one from the Alexandria database"}, "ground_state": {"method": "r²SCAN+rVV10", "program": "our DFT code", "energy_above_hull_meV_per_atom": 133, "magnetic_order": "none"}, "notes_on_the_results": {"notes": ["Within 1.5 eV of the Fermi level the density of states, per eV and atom and averaged over about 0.1 eV, is highest (0.84) at −1.15 eV. It stays above half of that from −1.98 to −0.88 eV, which reaches beyond those 1.5 eV. Within 1.5 eV of the Fermi level it is lowest (0.17) at +1.05 eV."]}, "run_times": {"this_property": ["Our DFT code, r²SCAN+rVV10 single point with density of states, 2 runs (14 atoms, 5×5×5 k-mesh, 10×10×10 k-mesh for the density of states): 28 s each on 16 vCPUs (Intel Xeon).", "Of these, the runs added for the analysis of the shells (methods run: r²SCAN+rVV10) used 7.5 vCPU-minutes.", "Of these, the runs added for the analysis of the Fermi level (methods run: r²SCAN+rVV10) used 7.5 vCPU-minutes.", "A calculation may also rest on runs that weren't added for it."]}}